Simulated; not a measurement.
{"formula": "RbZn2P3O10", "space_group": "C2/c", "property": "orbital make-up of the electronic states", "method": {"name": "r²SCAN, with Löwdin's projections of the states", "program": "our DFT code", "known_error": "In our tests on 61 crystals, our DFT code and VASP agreed within 0.05 eV on a centre and 1 point on a share nine times in ten, but another choice of orbitals often changes a share by 10 to 60% of itself, and typically moves a centre by 0.1 eV, or by 0.3 for an early metal's d and 0.7 for a metal's p."}, "notes": ["Our DFT code projects the states on free atoms' orbitals, made orthogonal by Löwdin's method, and our own script averages over energy, so counts and shares are approximate.", "A shell's centre is the mean energy of the middle 80% of its filled states, over all its element's atoms, and its marks are the means around their 10% and 90% points. Its count includes its share of the bonds, so a formally empty shell has one too.", "What a shell has below the lowest energy that is counted, as in the 2s bands of N, O and F, is left out, so its count can be short.", "In our tests against measurement (in arXiv:1505.05245 and arXiv:2007.11150), r²SCAN put the d states of Zn and Cd 1.6 to 3.2 eV too high.", "Energies are from the valence-band top, and states are counted down to −12 eV, or −17 for Rb 4p and Zn 3d. A shell may have gaps between its marks, so its centre is a mean and needn't be a level. Weight in a distant band can pull a mark far out, and the centre too.", "The shares of the highest filled and the lowest empty state are means over any states that are degenerate with them. Those within 0.3 eV can differ, since a flatter band nearby can outweigh that state.", "These states are calculated without spin–orbit coupling, which would split Rb 4p.", "The remaining notes are on the crystal's structure and ground state.", "The gap in r²SCAN is typically 20 to 30% too narrow, by our tests."], "caution": "Some of these results are doubtful; see the notes after them.", "values": {"filled_shells": {"Rb 4p": {"electrons_per_atom": 6.0, "centre_eV": -8.07, "lower_mark_eV": -8.1, "upper_mark_eV": -7.8}, "Zn 3d": {"electrons_per_atom": 9.9, "centre_eV": -3.67, "lower_mark_eV": -5.5, "upper_mark_eV": -1.5}, "P 3p": {"electrons_per_atom": 1.1, "centre_eV": -5.41, "lower_mark_eV": -9.4, "upper_mark_eV": -2.1}, "O 2p": {"electrons_per_atom": 5.1, "centre_eV": -2.95, "lower_mark_eV": -6.8, "upper_mark_eV": -0.6}}, "shares_within_0.3_eV_of_the_valence_band_top_percent": {"O 2p": 89, "Zn 3d": 10, "the rest": 1}, "shares_within_0.3_eV_of_the_conduction_band_bottom_percent": {"O 2p": 5, "the rest": 95}, "shares_of_the_highest_filled_state_percent": {"O 2p": 89, "Zn 3d": 10, "the rest": 1}, "shares_of_the_lowest_empty_state_percent": {"O 2p": 3, "the rest": 97}}, "structure": {"cell": {"a": 12.581, "b": 9.235, "c": 9.42, "beta": 115.89}, "sites": [["Rb", "4e", 0, 0.2026, 0.25], ["Zn", "8f", 0.2312, 0.048, 0.0514], ["P", "4e", 0, 0.6002, 0.25], ["P", "8f", 0.1657, 0.1926, 0.7268], ["O", "8f", 0.0483, 0.2956, 0.6576], ["O", "8f", 0.0985, 0.4873, 0.8703], ["O", "8f", 0.1462, 0.0782, 0.8285], ["O", "8f", 0.1638, 0.1313, 0.5769], ["O", "8f", 0.2289, 0.21, 0.1821]], "relaxed_in": "r²SCAN", "starting_structure": "a guess, made by putting other elements into another crystal's structure, and relaxing or resizing it with learned potentials"}, "ground_state": {"method": "r²SCAN", "program": "our DFT code", "energy_above_hull_meV_per_atom": 0, "magnetic_order": "none"}, "notes_on_the_results": {"notes": ["The highest energy at which Rb 4p holds most of the states is −8.01 eV, and the next band begins 0.55 eV above that.", "The rest of the states lies in shells that aren't named, such as most elements' outer s, or in no orbital, as between the atoms. At the conduction-band bottom it is so large that the named shells are a poor description. Most metals' empty p shells aren't projected on, so their neighbours' counts and shares take in part of that weight."]}, "run_times": {"this_property": ["Our DFT code, r²SCAN single point with density of states (32 atoms, 48 k-points, 448-point k-mesh for the density of states): 1.7 min on 16 vCPUs (Intel Xeon)."]}}